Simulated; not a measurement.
{"formula": "KMgPO4·6H2O", "space_group": "Pmn2_1", "property": "phonon spectrum", "method": {"name": "harmonic phonons by finite displacements in r²SCAN+rVV10", "program": "Our DFT code for the forces and phonopy 4.13 for the interpolation, with our own scripts for the force constants and sums", "known_error": "In our tests of r²SCAN, 11 of 136 crystals with a measured structure had an imaginary mode, and in 7 crystals whose lowest mode was at 20i to 73i cm⁻¹, VASP's lay within 9 cm⁻¹ of it."}, "notes": ["The force constants are from frozen waves at 8 distinct wavevectors, on a superlattice that is at least 12 Å across.", "The LO–TO splitting is from Born charges and ε∞ found by perturbation theory in our DFT code with r²SCAN.", "The optical frequencies at Γ are without the shift of the longitudinal modes.", "The zone's boundary is listed only where a wave doubles the cell.", "The dispersion's lines are in the reciprocal axes of the conventional cell, and run from Γ up to the wave that doubles the primitive cell. A point with * is interpolated, which is least sure for the lowest branches, and can make a real mode imaginary. At ζ = 0 the longitudinal modes have their shift for that direction. Only the lowest and the highest modes are listed, and … stands for the rest.", "A negative frequency is an imaginary one.", "Wavevectors q are in the reciprocal axes of the conventional cell.", "The remaining notes are on the crystal's structure and ground state.", "The gap in r²SCAN+rVV10 is typically 20 to 30% too narrow, by our tests."], "caution": "Some of these results are doubtful; see the notes after them.", "structure": {"cell": {"a": 6.814, "b": 6.1, "c": 11.001}, "sites": [["K", "2a", 0, 0.1338, 0.0066], ["Mg", "2a", 0, 0.1191, 0.3537], ["H", "2a", 0, 0.6682, 0.3883], ["H", "2a", 0, 0.7698, 0.5212], ["H", "4b", 0.1181, 0.5018, 0.2352], ["H", "4b", 0.204, 0.2864, 0.5458], ["H", "4b", 0.1757, 0.6782, 0.9251], ["H", "4b", 0.1783, 0.8824, 0.7085], ["H", "4b", 0.2497, 0.1297, 0.7192], ["P", "2a", 0, 0.5002, 0.7277], ["O", "2a", 0, 0.4365, 0.275], ["O", "2a", 0, 0.5179, 0.8669], ["O", "2a", 0, 0.7316, 0.6693], ["O", "2a", 0, 0.8065, 0.4331], ["O", "4b", 0.186, 0.3791, 0.6841], ["O", "4b", 0.206, 0.0241, 0.2286], ["O", "4b", 0.2288, 0.2206, 0.4646]], "relaxed_in": "r²SCAN+rVV10", "starting_structure": "a measured one from the Crystallography Open Database"}, "values": {"has_imaginary_modes": true, "most_imaginary_frequency_cm-1": -36, "most_imaginary_at": "Γ", "highest_frequency_cm-1": 3528, "optical_frequencies_at_gamma_cm-1": [-36, 22, 47, 53, 54, 79, 81, 88, 95, 100, 105, 114, 115, 117, 129, 134, 137, 146, 149, 155, 164, 168, 173, 173, 187, 194, 209, 218, 225, 229, 233, 238, 244, 246, 251, 253, 258, 271, 278, 287, 288, 310, 319, 320, 325, 336, 339, 354, 376, 382, 394, 394, 397, 433, 446, 451, 456, 476, 476, 489, 491, 556, 562, 567, 567, 571, 572, 592, 595, 730, 738, 747, 755, 768, 769, 770, 797, 815, 818, 824, 824, 831, 844, 848, 853, 877, 890, 912, 916, 924, 925, 925, 938, 944, 950, 951, 958, 959, 971, 974, 982, 989, 989, 997, 1001, 1014, 1020, 1024, 1031, 1045, 1098, 1669, 1673, 1678, 1679, 1692, 1696, 1699, 1700, 1702, 1710, 1733, 1744, 2972, 2973, 2995, 3000, 3028, 3039, 3042, 3061, 3062, 3074, 3101, 3110, 3129, 3138, 3156, 3165, 3176, 3201, 3205, 3212, 3297, 3307, 3510, 3514], "highest_longitudinal_frequency_at_gamma_cm-1": 3528, "frequencies_at_zone_boundary_cm-1": {"q = (0, 0, 1/2)": [-28, -28, 34, 34, 41, 41, 70, 70, 81, 81, 82, 82, 102, 102, 113, 113, 128, 128, 130, 130, 145, 145, 161, 161, 169, 169, 191, 191, 194, 194, 218, 218, 232, 232, 242, 242, 246, 246, 259, 259, 277, 277, 306, 306, 316, 316, 319, 319, 338, 338, 364, 364, 387, 387, 397, 397, 442, 442, 453, 453, 484, 484, 484, 484, 560, 560, 570, 570, 571, 571, 594, 594, 735, 735, 751, 751, 769, 769, 798, 798, 815, 815, 824, 824, 837, 837, 852, 852, 882, 882, 913, 913, 925, 925, 934, 934, 946, 946, 955, 955, 968, 968, 978, 978, 989, 989, 999, 999, 1017, 1017, 1027, 1027, 1099, 1099, 1673, 1673, 1676, 1676, 1696, 1696, 1698, 1698, 1707, 1707, 1739, 1739, 2973, 2973, 2997, 2997, 3036, 3036, 3059, 3059, 3067, 3067, 3121, 3121, 3144, 3144, 3171, 3171, 3206, 3206, 3209, 3209, 3304, 3304, 3516, 3516], "q = (0, 1/2, 1/2)": [-25, -25, 47, 47, 54, 54, 80, 80, 81, 81, 94, 94, 96, 96, 111, 111, 123, 123, 134, 134, 152, 152, 155, 155, 166, 166, 186, 186, 194, 194, 225, 225, 233, 233, 244, 244, 259, 259, 260, 260, 278, 278, 296, 296, 297, 297, 326, 326, 328, 328, 340, 340, 388, 388, 414, 414, 440, 440, 469, 469, 477, 477, 484, 484, 559, 559, 567, 567, 576, 576, 593, 593, 734, 734, 753, 753, 774, 774, 775, 775, 824, 824, 833, 833, 850, 850, 854, 854, 884, 884, 907, 907, 928, 928, 938, 938, 940, 940, 954, 954, 954, 954, 982, 982, 984, 984, 1007, 1007, 1030, 1030, 1041, 1041, 1066, 1066, 1675, 1675, 1677, 1677, 1692, 1692, 1697, 1697, 1709, 1709, 1747, 1747, 2971, 2971, 2994, 2994, 3036, 3036, 3066, 3066, 3072, 3072, 3118, 3118, 3119, 3119, 3154, 3154, 3212, 3212, 3217, 3217, 3326, 3326, 3521, 3521], "q = (0, 1/2, 0)": [-24, -5, 41, 54, 63, 70, 76, 77, 77, 85, 87, 88, 99, 102, 112, 117, 118, 118, 123, 132, 150, 154, 154, 160, 167, 169, 171, 184, 207, 209, 216, 223, 232, 235, 244, 247, 250, 254, 271, 276, 277, 278, 296, 296, 296, 297, 313, 318, 325, 327, 339, 357, 375, 410, 412, 413, 428, 453, 454, 468, 476, 478, 482, 491, 552, 562, 565, 572, 573, 578, 593, 593, 731, 735, 750, 757, 763, 775, 777, 781, 823, 826, 832, 841, 847, 851, 851, 856, 881, 888, 902, 911, 924, 928, 937, 938, 940, 943, 951, 955, 956, 958, 976, 982, 984, 986, 1008, 1010, 1028, 1031, 1032, 1047, 1054, 1078, 1671, 1676, 1676, 1680, 1685, 1691, 1700, 1702, 1708, 1711, 1739, 1752, 2971, 2972, 2993, 2995, 3024, 3046, 3065, 3065, 3067, 3078, 3112, 3114, 3122, 3126, 3152, 3162, 3192, 3208, 3217, 3239, 3326, 3326, 3516, 3526], "q = (1/2, 0, 0)": [24, 24, 56, 56, 66, 66, 76, 76, 86, 86, 96, 96, 99, 99, 113, 113, 119, 119, 144, 144, 155, 155, 171, 171, 187, 187, 189, 189, 199, 199, 220, 220, 229, 229, 238, 238, 254, 254, 261, 261, 272, 272, 288, 288, 300, 300, 325, 325, 350, 350, 358, 358, 397, 397, 406, 406, 428, 428, 440, 440, 489, 489, 492, 492, 555, 555, 561, 561, 586, 586, 598, 598, 735, 735, 754, 754, 777, 777, 790, 790, 803, 803, 822, 822, 854, 854, 859, 859, 875, 875, 904, 904, 924, 924, 932, 932, 939, 939, 949, 949, 967, 967, 979, 979, 991, 991, 1008, 1008, 1016, 1016, 1046, 1046, 1086, 1086, 1674, 1674, 1680, 1680, 1693, 1693, 1696, 1696, 1717, 1717, 1728, 1728, 2998, 2998, 3011, 3011, 3029, 3029, 3048, 3048, 3088, 3088, 3110, 3110, 3141, 3141, 3164, 3164, 3166, 3166, 3237, 3237, 3309, 3309, 3511, 3511], "q = (1/2, 1/2, 1/2)": [25, 25, 54, 54, 64, 64, 69, 69, 82, 82, 90, 90, 104, 104, 121, 121, 127, 127, 134, 134, 165, 165, 177, 177, 179, 179, 188, 188, 199, 199, 223, 223, 228, 228, 233, 233, 244, 244, 254, 254, 265, 265, 279, 279, 327, 327, 332, 332, 338, 338, 366, 366, 381, 381, 414, 414, 423, 423, 449, 449, 484, 484, 494, 494, 553, 553, 560, 560, 589, 589, 594, 594, 742, 742, 755, 755, 762, 762, 796, 796, 818, 818, 833, 833, 851, 851, 860, 860, 877, 877, 900, 900, 923, 923, 928, 928, 943, 943, 951, 951, 965, 965, 973, 973, 990, 990, 1010, 1010, 1031, 1031, 1040, 1040, 1068, 1068, 1669, 1669, 1678, 1678, 1694, 1694, 1698, 1698, 1724, 1724, 1730, 1730, 2987, 2987, 2998, 2998, 3038, 3038, 3053, 3053, 3082, 3082, 3111, 3111, 3140, 3140, 3152, 3152, 3180, 3180, 3227, 3227, 3328, 3328, 3518, 3518], "q = (1/2, 0, 1/2)": [41, 41, 49, 49, 66, 66, 77, 77, 83, 83, 93, 93, 96, 96, 120, 120, 122, 122, 143, 143, 154, 154, 167, 167, 187, 187, 189, 189, 201, 201, 214, 214, 229, 229, 243, 243, 253, 253, 258, 258, 282, 282, 286, 286, 299, 299, 325, 325, 345, 345, 360, 360, 396, 396, 407, 407, 433, 433, 440, 440, 479, 479, 499, 499, 556, 556, 562, 562, 587, 587, 597, 597, 735, 735, 761, 761, 774, 774, 789, 789, 802, 802, 823, 823, 854, 854, 859, 859, 875, 875, 904, 904, 923, 923, 936, 936, 937, 937, 947, 947, 967, 967, 979, 979, 994, 994, 1007, 1007, 1016, 1016, 1036, 1036, 1092, 1092, 1674, 1674, 1681, 1681, 1692, 1692, 1696, 1696, 1720, 1720, 1726, 1726, 3002, 3002, 3005, 3005, 3030, 3030, 3048, 3048, 3081, 3081, 3122, 3122, 3145, 3145, 3157, 3157, 3166, 3166, 3236, 3236, 3310, 3310, 3512, 3512], "q = (1/2, 1/2, 0)": [47, 47, 51, 51, 60, 60, 73, 73, 85, 85, 94, 94, 107, 107, 112, 112, 131, 131, 135, 135, 157, 157, 171, 171, 182, 182, 190, 190, 196, 196, 227, 227, 229, 229, 233, 233, 244, 244, 256, 256, 267, 267, 276, 276, 324, 324, 334, 334, 339, 339, 368, 368, 381, 381, 416, 416, 422, 422, 447, 447, 483, 483, 495, 495, 552, 552, 560, 560, 589, 589, 595, 595, 741, 741, 750, 750, 764, 764, 798, 798, 819, 819, 834, 834, 852, 852, 858, 858, 875, 875, 901, 901, 924, 924, 926, 926, 942, 942, 953, 953, 966, 966, 970, 970, 990, 990, 1010, 1010, 1037, 1037, 1038, 1038, 1066, 1066, 1670, 1670, 1676, 1676, 1697, 1697, 1699, 1699, 1719, 1719, 1732, 1732, 2988, 2988, 2998, 2998, 3037, 3037, 3053, 3053, 3081, 3081, 3111, 3111, 3138, 3138, 3158, 3158, 3175, 3175, 3228, 3228, 3328, 3328, 3518, 3518]}, "dispersion_cm-1": {"(ζ, 0, 0)": {"ζ = 0": [-36, 0, 0, 0, 43, 47, 53, 54, 79, 81, 89, 95, 100, 112, 114, 115, 117, "…", 3257, 3297, 3307, 3510, 3514], "ζ = 1/4*": [-3, 11, 40, 45, 53, 58, 63, 67, 81, 82, 93, 102, 102, 108, 110, "…", 3249, 3303, 3308, 3510, 3513], "ζ = 1/2": [24, 24, 56, 56, 66, 66, 76, 76, 86, 86, 96, 96, 99, 99, 113, 113, 119, 119, 144, 144, 155, 155, 171, 171, 187, 187, 189, 189, 199, 199, "…", 3164, 3164, 3166, 3166, 3237, 3237, 3309, 3309, 3511, 3511]}, "(0, ζ, 0)": {"ζ = 0": [-36, 0, 0, 0, 22, 47, 53, 58, 79, 81, 87, 95, 101, 105, 114, 116, 117, "…", 3270, 3297, 3313, 3510, 3528], "ζ = 1/4*": [-32, 20, 34, 35, 50, 52, 74, 77, 78, 87, 91, 91, 100, 105, 110, "…", 3251, 3314, 3321, 3513, 3527], "ζ = 1/2": [-24, -5, 41, 54, 63, 70, 76, 77, 77, 85, 87, 88, 99, 102, 112, "…", 3239, 3326, 3326, 3516, 3526]}, "(0, 0, ζ)": {"ζ = 0": [-36, 0, 0, 0, 22, 49, 53, 54, 80, 81, 87, 100, 105, 108, 114, 115, 117, "…", 3212, 3302, 3307, 3514, 3516], "ζ = 1/4*": [-34, -18, 18, 31, 42, 46, 50, 59, 79, 81, 85, 97, 103, 108, 110, "…", 3211, 3302, 3306, 3515, 3516], "ζ = 1/2": [-28, -28, 34, 34, 41, 41, 70, 70, 81, 81, 82, 82, 102, 102, 113, 113, 128, 128, 130, 130, 145, 145, 161, 161, 169, 169, 191, 191, 194, 194, "…", 3171, 3171, 3206, 3206, 3209, 3209, 3304, 3304, 3516, 3516]}}, "density_of_states": {"bin_width_cm-1": 200, "percent_of_modes": [19, 16, 12, 5, 17, 5, 0, 0, 8, 0, 0, 0, 0, 0, 2, 10, 3, 1], "percent_imaginary": 0.3}, "mean_frequency_cm-1": null, "zero_point_energy_meV_per_atom": null, "vibrational_entropy_J_per_K_mol_atoms": null, "isochoric_heat_capacity_J_per_K_mol_atoms": null}, "ground_state": {"method": "r²SCAN+rVV10", "program": "our DFT code", "energy_above_hull_meV_per_atom": 0, "magnetic_order": "none"}, "notes_on_the_results": {"notes": ["There are imaginary modes at 4 of the 8 wavevectors that were calculated. The lowest calculated mode is 36i cm⁻¹ at Γ. It has 69% of its kinetic energy on O and 17% on K, and moves the atoms mostly along a. O moves furthest. So the crystal would distort at 0 K, unless zero-point motion prevents it. Heat can make such a structure stable, which harmonic phonons can't show.", "The sums over the modes don't count as values, since they need every mode to be real. With every imaginary mode, which is 0.3% of all, taken as a real one of the same size, the sums over the zone give a mean frequency of 1024 cm⁻¹, a zero-point energy of 190.4 meV per atom, and at 298 K an entropy of 13.2 and a heat capacity of 11.9 J/(K·mol of atoms). The lowest gap in the spectrum runs from 499 to 550 cm⁻¹."]}, "run_times": {"this_property": ["Our DFT code, r²SCAN+rVV10 single point, 366 runs: from 9 s (50 atoms, 32 k-points) to 30 s (100 atoms, 16 k-points) on 16 vCPUs, summing to 2.0 h.", "Our DFT code, r²SCAN DFPT permittivity and Born charges with their ground state (50 atoms, 24 k-points, further k-points of its own for the field's response): 27 s on 16 vCPUs (AMD EPYC).", "phonopy, phonon spectrum and thermal properties from given force constants (50 atoms): 40 s on 4 vCPUs (Intel Xeon).", "phonopy, phonon density of states from given force constants (50 atoms): 4 s on 4 vCPUs (Intel Xeon).", "phonopy, phonon dispersion from given force constants (50 atoms): 2 s on 4 vCPUs (AMD EPYC).", "Together these used 32 vCPU-hours."]}}